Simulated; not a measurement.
{"formula": "CrNi2Rh", "space_group": "Pmm2", "property": "electric field gradients and quadrupole couplings", "method": {"name": "r²SCAN", "program": "our DFT code", "known_error": "In our tests on 74 crystals, none a known magnet or with a U, 83 quadrupole couplings lay typically 10% from the measured ones, but small ones can be far off, and in four salts with nearly degenerate d orbitals Fe's Mössbauer splittings were mostly 1.6 to 3 times too large."}, "notes": ["The gradients are for atoms at rest. Vzz is the tensor's principal value of largest size. A coupling is the size of eQVzz/h, for the isotope's tabulated quadrupole moment Q (Stone, IAEA, INDC(NDS)-0833, 2021). A site's number counts its element's sites in the structure's order.", "The gradients are those of the magnetic state, whose order, uneven filling of the orbitals or slight distortion can give a site a gradient or an asymmetry that the structure's symmetry forbids. Where it makes a site's atoms differ, the largest is given. An NQR line leaves out the hyperfine field of that order, which would split it.", "The remaining notes are on the crystal's structure and ground state.", "r²SCAN puts the magnetic metals Cr, Fe and Co too low in energy beside many of their compounds, so one that has been made can seem unstable, most of all where that element is among its competing phases.", "r²SCAN can give a metal moments that are too large, or that the real one lacks, and can choose the wrong order."], "caution": "Some of these results are doubtful; see the notes after them.", "structure": {"cell": {"a": 2.606, "b": 3.572, "c": 5.113}, "sites": [["Cr", "1a", 0, 0, 0], ["Ni", "1a", 0, 0, 0.4792], ["Ni", "1d", 0.5, 0.5, 0.2499], ["Rh", "1d", 0.5, 0.5, 0.7435]], "relaxed_in": "r²SCAN", "starting_structure": "a calculated one from the Alexandria database"}, "values": {"sites": {"Cr": {"Vzz_1e21_V_per_m2": 2.33, "asymmetry": 0.77, "Vzz_axis": "along c (towards a neighbouring Ni)", "isotope": "53Cr", "quadrupole_coupling_size_MHz": 8.45, "highest_NQR_line_MHz": 4.63}, "Ni1": {"Vzz_1e21_V_per_m2": 3.93, "asymmetry": 0.08, "isotope": "61Ni", "quadrupole_coupling_size_MHz": 15.4, "highest_NQR_line_MHz": 7.71}, "Ni2": {"Vzz_1e21_V_per_m2": 0.8, "asymmetry": 0.58, "isotope": "61Ni", "quadrupole_coupling_size_MHz": 3.15, "highest_NQR_line_MHz": 1.66}, "Rh": {"Vzz_1e21_V_per_m2": 2.33, "asymmetry": 0.23}}}, "ground_state": {"method": "r²SCAN", "program": "our DFT code", "energy_above_hull_meV_per_atom": 71, "magnetic_order": "antiferromagnetic"}, "notes_on_the_results": {"notes": ["By Löwdin's projections, Cr's d orbitals hold 5.04 electrons, and dxy + dx²−y² − (dxz + dyz)/2 − dz² is +0.12, with z along the axis of Vzz. These counts move charge from anions to cations, so they compare only between sites with like neighbours, and to about 0.03 electron. A positive imbalance makes Vzz more positive, but uneven p orbitals, which aren't counted, often outweigh it.", "The gradient at Ni1 and Ni2 is less sure than the known error says. In our repeats of gradients over 0.3 × 10²¹ V/m² that passed our other checks, our DFT code's and VASP's sizes differed by over a quarter at 17 of 48 sites of Ni and 12 of 44 of Ir, against 4% of all others.", "At Ni1, Ni2 and Rh, a coarser mesh of k-points may change the gradient by up to a quarter, or by 0.04 × 10²¹ V/m² where it is small."]}, "run_times": {"this_property": ["Our DFT code, r²SCAN single point with electric field gradients, 2 runs (8 atoms, spin-polarised): 2.0 min (1,944 k-points) and 3.0 min (4,096 k-points) on 16 vCPUs (Intel Xeon).", "Our DFT code, r²SCAN single point (8 atoms, 960 k-points, spin-polarised): 21 s on 16 vCPUs (AMD EPYC).", "Together these used 87 vCPU-minutes."]}}